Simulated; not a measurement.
{"formula": "GdScO3", "space_group": "Pnma", "property": "relaxed structure and ground state", "method": {"name": "PBE", "program": "dft", "in_general": "The crystal is relaxed with density functional theory in a plane-wave PAW code, using PBE, a GGA functional, with spin. DFT starts from a learned potential's guess (PET-MAD or PET-OMat) where that lies near the starting structure, and from the starting structure too where the guess goes far. A few collinear magnetic orders are tried wherever a moment survives, and the relaxation keeps the starting symmetry unless such an order lowers it. All this is at 0 K, for perfectly ordered crystals, without zero-point energy, spin–orbit coupling, a Hubbard U or long-range dispersion forces."}, "values": {"volume_Å3_per_atom": 12.75, "density_g_per_cm3": 6.52, "formation_energy_eV_per_atom": -3.491, "band_gap_eV": 3.34, "least_direct_gap_eV": 3.34, "magnetic_order": "antiferromagnetic", "net_spin_moment_μB_per_formula_unit": 0.0, "largest_atomic_spin_moment_μB": 6.79}, "structure": {"cell": {"a": 5.775, "b": 8.016, "c": 5.51}, "sites": [["Gd", "4c", 0.0593, 0.25, 0.4815], ["Sc", "4a", 0, 0, 0], ["O", "4c", 0.4483, 0.25, 0.6236], ["O", "8d", 0.1958, 0.565, 0.6939]], "relaxed_in": "PBE", "starting_structure": "a measured one from the Crystallography Open Database", "before_relaxation": {"space_group": "Pnma", "cell": {"a": 5.742, "b": 7.926, "c": 5.482}, "sites": [["Gd", "4c", 0.0594, 0.25, 0.4839], ["Sc", "4a", 0, 0, 0], ["O", "4c", 0.4494, 0.25, 0.6201], ["O", "8d", 0.1956, 0.5623, 0.6927]]}}, "measured": ["Measured at an unlisted temperature: a = 5.742 Å, b = 7.926 Å and c = 5.482 Å (Zhurnal Neorganicheskoi Khimii 32, 2087, 1987; COD 1539552). The relaxed volume is 2.2% larger. In the measured cell, the relaxed fractional coordinates put every atom within 0.03 Å of its measured place."], "notes_on_the_results": {"notes": ["Relaxed GdScO₃: space group Pnma, 20 atoms in the primitive cell, 12.75 Å³ per atom, 6.52 g/cm³", "Neighbours: Gd has 8 O at 2.27 to 2.89 Å [1 more O at 3.39 Å]. Sc has 6 O (2 at 2.10, 2 at 2.12 and 2 at 2.14 Å) [ScO₆ octahedron]. O1 has 2 Sc at 2.14 Å and 2 Gd at 2.27 and 2.38 Å. O2 has 2 Sc at 2.10 and 2.12 Å and 3 Gd (1 at 2.30, 1 at 2.59 and 1 at 2.89 Å). The shortest Gd–Sc distance is 3.24 Å, Gd–Gd 3.85 Å and Sc–Sc 3.99 Å.", "Formation energy: −3.491 eV per atom, from hcp Gd (space group P6_3/mmc, antiferromagnetic in PBE, unlike the real metal), hcp Sc (space group P6_3/mmc) and O₂ molecules.", "Magnetism: antiferromagnetic, with no net moment. Spins are opposed in all of the Gd–Gd pairs at 3.85 Å and in all at 4.07 Å. The spins form alternating (110) layers, 2.3 Å apart. The pairs that O bridges at over 140° are Gd–O–Gd at 5.34 Å (154°), all parallel. The moments within atomic spheres, whose radii are about 0.4 of each atom's shortest bond and so grow with it, are Gd ±6.79 μB.", "This is the lowest state found from 14 collinear starts. On the structure relaxed from parallel spins, rougher runs with fewer k-points give the states these energies in meV per Gd, by the share of Gd–Gd pairs that are opposed: this order (all at 3.85 Å, all at 4.07 Å, all at 4.13 Å and none at 5.34 Å), −2.6; all at 3.85 Å, half at 4.07 Å, all at 4.13 Å and half at 5.34 Å, −2.2; all at 3.85 Å, none at 4.07 Å, all at 4.13 Å and all at 5.34 Å, −1.8; half at 3.85 Å, all at 4.07 Å, half at 4.13 Å and half at 5.34 Å, −1.7; parallel, 0. With the full k-points, and relaxed only where that promised a gain, this state lies 2.6 meV per Gd below parallel spins. This order promised next to none, so its structure is the one to which the parallel start relaxed. The list leaves out further states, from −1.5 up.", "Band gap (PBE): 3.34 eV, direct, at Γ."]}, "run_times": {"this_calculation": ["PBE single point, 17 runs (spin-polarised): from 9 s (20 atoms, 24 k-points, light settings) to 64 s (20 atoms, 150 k-points) on 4 vCPUs, summing to 7.3 min.", "PBE single point, 3 runs (spin-polarised): from 16 s (40 atoms, 12 k-points, light settings) to 27 s (20 atoms, 150 k-points) on 16 vCPUs, summing to 70 s.", "PBE relaxation (20 atoms, 36 k-points, spin-polarised, 6 steps): 10 s on 16 vCPUs (AMD EPYC).", "PBE single point with band energies, 2 runs (20 atoms, 150 k-points, spin-polarised): 22 s (bands at 70 k-points) and 28 s (bands at 18 k-points) on 16 vCPUs.", "Together these used 64 vCPU-minutes."]}}